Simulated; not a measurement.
{"material": "amorphous Sb₃₅Ge₇Se₅₈", "nominal_atomic_percent": {"Ge": 7.0, "Sb": 35.0, "Se": 58.0}, "how_its_cells_were_made": "A learned potential (a NEP) cooled 6 melts of about 100 atoms (starting temperature 1200 K) at 0.7 K/ps, under 0.3 GPa, and another, PET-MAD, annealed them. VASP, in r²SCAN+rVV10 without spin, then relaxed each glass's atoms and volume at 0 K. The melts were cooled under a load, which was chosen to bring six trial glasses near their measured densities. So fast a quench leaves more disorder than a real glass has, and the composition may really crystallise or unmix.", "cell": "Number 4 of 6. One cell's values scatter about the glass's.", "atoms_in_the_cell": {"Ge": 7, "Sb": 36, "Se": 59}, "structure": {"method": "A learned potential's quench, last relaxed in r²SCAN+rVV10 by our DFT code.", "cubic_cell_side_angstrom": 14.62, "positions_angstrom": {"Ge": [[4.11, 13.16, 13.8], [10.18, 14.19, 0.9], [1.13, 13.93, 0.61], [8.34, 2.25, 1.92], [13.81, 1.08, 14.55], [13.26, 6.18, 7.53], [7.77, 12.25, 6.01]], "Sb": [[4.34, 4.67, 10.91], [5.75, 8.08, 12.33], [3.96, 6.3, 4.44], [5.07, 2.52, 3.48], [5.61, 11.83, 2.47], [3.18, 10.07, 9.67], [8.45, 1.88, 10.86], [11.59, 4.04, 0.21], [7.83, 8.48, 5.41], [10.65, 10.69, 7.6], [5.66, 13.88, 6.12], [13.37, 13.5, 9.3], [5.14, 14.5, 9.97], [12.72, 12.28, 2.06], [9.58, 7.16, 12.46], [3.89, 8.84, 0.58], [7.68, 1.98, 7.0], [11.57, 2.0, 4.16], [12.11, 8.2, 13.67], [10.84, 11.08, 11.43], [0.14, 12.64, 5.76], [10.22, 14.03, 3.75], [14.38, 9.27, 10.59], [5.29, 7.03, 8.23], [10.28, 5.17, 6.21], [12.02, 3.61, 10.77], [2.38, 1.95, 13.09], [14.01, 9.11, 3.59], [2.3, 0.69, 7.51], [7.42, 13.64, 13.17], [1.75, 8.7, 6.58], [11.48, 7.55, 3.18], [6.72, 4.14, 5.27], [2.89, 5.42, 0.05], [8.07, 8.24, 1.37], [14.09, 2.81, 7.64]], "Se": [[0.81, 1.44, 9.52], [11.13, 5.83, 8.58], [4.64, 12.66, 8.18], [9.24, 1.56, 14.44], [6.42, 3.47, 1.44], [8.03, 10.64, 7.76], [7.98, 11.32, 3.84], [12.9, 6.34, 0.74], [4.11, 12.86, 4.34], [4.52, 4.77, 6.52], [2.41, 14.05, 12.33], [14.45, 14.02, 2.88], [10.45, 8.38, 5.67], [4.47, 1.89, 8.39], [2.69, 6.22, 12.14], [1.7, 7.53, 1.07], [1.52, 6.53, 5.21], [7.69, 14.35, 9.48], [13.16, 2.56, 1.8], [12.19, 13.8, 14.17], [7.78, 6.85, 7.51], [5.18, 6.5, 0.59], [8.86, 6.1, 0.13], [0.33, 5.04, 8.7], [2.0, 10.0, 11.94], [12.77, 11.14, 4.77], [10.28, 2.49, 6.62], [1.39, 2.53, 5.93], [14.27, 10.34, 1.29], [4.62, 8.72, 6.41], [4.76, 9.4, 2.96], [10.94, 1.31, 10.22], [5.69, 9.31, 9.97], [13.09, 14.35, 6.75], [5.61, 0.12, 0.08], [9.9, 3.69, 3.06], [12.84, 5.04, 5.45], [9.63, 13.64, 6.42], [7.99, 9.31, 12.92], [6.67, 5.86, 11.36], [2.6, 1.32, 0.97], [7.83, 0.4, 3.32], [7.74, 3.6, 9.03], [2.14, 7.75, 8.98], [13.65, 8.44, 7.12], [7.97, 6.67, 3.47], [13.44, 3.17, 13.1], [13.59, 7.11, 11.81], [0.14, 11.58, 8.23], [5.58, 11.83, 12.52], [13.38, 11.33, 11.94], [10.73, 12.77, 9.41], [3.09, 4.15, 3.12], [3.02, 12.02, 0.93], [10.46, 9.39, 1.69], [8.81, 12.28, 0.23], [4.84, 2.79, 12.67], [10.97, 9.11, 9.74], [10.0, 4.27, 12.09]]}}, "density": {"method": "The volume that VASP's r²SCAN+rVV10 gave after the learned potential's quench.", "known_error": "It was about 4% under the measured density in 32 chalcogenide glasses and films.", "g_per_cm3": 5.07}, "thermal_conductivity": {"method": "Calculated by the harmonic theory of Allen and Feldman, in r²SCAN+rVV10 without spin, by our plane-wave PAW DFT code. That relaxed the cell's atoms again at its volume, to 0.003 eV/Å, and found its force constants by perturbation theory, at 300 eV and Γ. They were interpolated to 4×4×4 wavevectors, with the long-ranged forces of the Born charges. A mode's diffusivity sums its couplings to the others by the heat flux, and we gave that sum's delta function a Gaussian's standard deviation of 0.33 meV, which is four spacings of the lower half of the modes. The modes have Bose–Einstein statistics, and the structure is frozen at every temperature. Anharmonicity, the long free paths of sound waves, any electrons' heat and a film's interfaces are left out.", "known_error": "It usually reads low, and it failed its check on changes. For about 35 chalcogenide glasses and films at room temperature, it gave a median of about 0.75 of the measured value, and 0.6 to 1.15 for eight in ten. Most bulk selenides read about 0.7, as did Ge₂Sb₂Te₅, the best-measured film, while one laboratory's films and two Te-rich glasses mostly read high. It followed the changes among bulk Ge–Ga–Se glasses, but among like tellurides it did worse than assuming none. Other temperatures are unchecked, and many such glasses soften or crystallise below 600 K.", "cautions": ["Some of these results are doubtful; see the notes after them."], "at_300_k_w_per_m_k": 0.155, "along_x_y_and_z_at_300_k_w_per_m_k": [0.158, 0.158, 0.147], "by_temperature_w_per_m_k": {"100 K": 0.139, "150 K": 0.148, "200 K": 0.152, "250 K": 0.154, "300 K": 0.155, "400 K": 0.156, "500 K": 0.156, "600 K": 0.156}, "notes_on_the_results": {"cautions": ["In this cell, some interpolated modes away from Γ are imaginary, and are left out."]}}, "dielectric_response": {"method": "Perturbation theory in r²SCAN+rVV10 by our DFT code, on one shifted k-point, with the ions' part from the harmonic modes at Γ. One soft mode can dominate that part in a cell.", "known_error": "These weren't checked against measurements, and defect levels in a quenched cell's gap can inflate them. In 99 chalcogenide cells the electronic constant was a median 6% above that of a method in VASP, and the static one 9%. In this cell, the program warned that the k-points may be too few for this response.", "electronic_dielectric_constant": 10.3, "static_dielectric_constant": 31.0, "mean_born_charges_e": {"Ge": 2.39, "Sb": 2.75, "Se": -1.96}}, "run_times": ["r²SCAN+rVV10 relaxation, perturbation theory with a field and Allen–Feldman sums in our DFT code (102 atoms): 1,086 s on 16 vCPUs (AMD EPYC)."]}